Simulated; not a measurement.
{"formula": "Ti2FePt", "space_group": "P4/mmm", "property": "relaxed structure and formation energy", "method": {"name": "r²SCAN", "program": "dft", "known_error": "On magnetic metals in our tests, it missed measured formation enthalpies by 0.08 eV per atom and volumes by 2% on average. Its competing phases and elements may have used any of our builds. Put on one zero, their energies agreed within 0.13 meV per atom in nine of ten, but about one magnetic run in fifty ended in another state."}, "notes": ["A learned potential took the relaxation's first steps, and DFT finished it. No distortion of lower symmetry was looked for, except any that an order of spins or orbitals brings, so the crystal may be unstable against one.", "The values with spin–orbit coupling rest on a further run, with no atom moved and the spins started along c. All the others leave it out.", "The hull is built from a list of measured and predicted phases of these elements, in the same method. Most of those were relaxed by a learned potential and then loosely by DFT, which in a few left the potential's cell as it was.", "In our tests the cohesive energies of 22 transition metals missed by 0.4 eV per atom on average, and a compound carries its elements' errors in proportion.", "The states at the Fermi level are averaged over about 0.1 eV.", "The formation energy is relative to ω-Ti (lower in r²SCAN than its usual form), ferromagnetic bcc Fe and fcc Pt.", "Our list of phases has no other structure of this formula, so none was compared.", "r²SCAN puts the magnetic metals Cr, Fe and Co too low in energy beside many of their compounds, so one that has been made can seem unstable, most of all where that element is among its competing phases. In our tests, the formation energies of CoSb, Co₂P, Zr₂Co, HfCo₂, FeGe, FeSi and Cr₃Si lay about 0.1 to 0.2 eV per atom above measured ones, but those of Pt's alloys with Cr or Fe (CrPt₃, FePt, FePt₃ and Fe₃Pt) lay about as far below.", "r²SCAN can give a metal moments that are too large, or that the real one lacks, and can choose the wrong order."], "values": {"formation_energy_eV_per_atom": -0.6, "energy_above_hull_meV_per_atom": 40, "cohesive_energy_eV_per_atom": 5.53, "band_gap_eV": 0.0, "states_at_fermi_level_per_eV_per_atom": 0.56, "unenhanced_sommerfeld_coefficient_mJ_per_K2_per_mol_of_atoms": 1.32, "density_g_per_cm3": 9.84, "volume_Å3_per_atom": 14.62, "magnetic_order": "antiferromagnetic", "kind_of_order_is_decided_in_this_method": true, "net_moment_μB_per_formula_unit": 0.0, "formation_energy_with_spin_orbit_eV_per_atom": -0.595, "band_gap_with_spin_orbit_eV": 0.0, "states_at_fermi_level_with_spin_orbit_per_eV_per_atom": 0.55, "dimensions_of_bonding": 3, "is_polar": false, "nearest_neighbours_Å": {"Ti–Fe": 2.6, "Ti–Pt": 2.75}, "neighbours": {"Ti": "4 Fe at 2.60 Å, 4 Pt at 2.75 Å and 6 Ti (1 at 2.93, 4 at 3.03 and 1 at 3.43 Å)", "Fe": "8 Ti at 2.60 Å and 4 Fe at 3.03 Å", "Pt": "8 Ti at 2.75 Å and 4 Pt at 3.03 Å"}, "shortest_distances_of_other_pairs_Å": {"Fe–Pt": 3.18}, "lowest_mixture_of_other_formulas": [{"formula": "Ti5Pt3", "space_group": "P-4m2", "share_of_atoms": 0.5, "formation_energy_eV_per_atom": -0.866, "structure_is_by_analogy": true}, {"formula": "TiFe2", "space_group": "Fd-3m", "share_of_atoms": 0.375, "formation_energy_eV_per_atom": -0.218, "structure_is_by_analogy": true}, {"formula": "TiPt", "space_group": "P2_1/m", "share_of_atoms": 0.125, "formation_energy_eV_per_atom": -1.005, "structure_is_by_analogy": true}], "energy_above_that_mixture_meV_per_atom": 40}, "structure": {"cell": {"a": 3.034, "c": 6.354}, "sites": [["Ti", "2g", 0, 0, 0.2303], ["Fe", "1c", 0.5, 0.5, 0], ["Pt", "1d", 0.5, 0.5, 0.5]], "relaxed_in": "r²SCAN", "before_relaxation": {"source": "a calculated one from the Alexandria database", "space_group": "P4/mmm", "cell": {"a": 2.867, "c": 6.971}, "sites": [["Ti", "2g", 0, 0, 0.2204], ["Fe", "1c", 0.5, 0.5, 0], ["Pt", "1d", 0.5, 0.5, 0.5]]}}, "notes_on_the_results": {"notes": ["The TiFe₂ in the mixture lies 7 meV per atom below a measured form, which is in space group P6_3/mmc (COD 1539904)."]}, "run_times": {"relaxation_and_ground_state": ["The learned potential PET-OMat, first guess at the structure, which DFT may not use (4 atoms): 10 s on 4 vCPUs (AMD EPYC).", "r²SCAN single point, 13 runs (spin-polarised): from 10 s (4 atoms, 192 k-points) to 36 s (4 atoms, 800 k-points, light settings) on 4 vCPUs, summing to 5.1 min.", "r²SCAN relaxation, 2 runs (4 atoms, 648 k-points, spin-polarised): 12 s (2 steps) and 23 s (8 steps) on 4 vCPUs (AMD EPYC).", "r²SCAN relaxation, 5 runs (spin-polarised): from 13 s (8 atoms, 400 k-points, 7 steps) to 23 s (16 atoms, 162 k-points, 6 steps) on 16 vCPUs, summing to 88 s.", "r²SCAN single point, 20 runs (light settings): from 8 s (4 atoms, 784 k-points, spin-polarised) to 47 s (8 atoms, 400 k-points, spin-polarised) on 4 vCPUs, summing to 6.5 min.", "r²SCAN single point, 3 runs (spin-polarised): from 19 s (8 atoms, 1,800 k-points) to 39 s (16 atoms, 900 k-points) on 16 vCPUs (AMD EPYC), summing to 78 s.", "r²SCAN single point with band energies (8 atoms, 1,800 k-points, bands at 198 k-points, spin-polarised): 18 s on 16 vCPUs (AMD EPYC).", "r²SCAN single point with density of states (8 atoms, 200 k-points, 1,600-point k-mesh for the density of states, spin-polarised): 12 s on 16 vCPUs (AMD EPYC).", "r²SCAN+SOC single point with density of states (8 atoms, 200 k-points, 1,600-point k-mesh for the density of states): 28 s on 16 vCPUs (AMD EPYC).", "Together these used 1.8 vCPU-hours."]}}